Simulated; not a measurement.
{"formula": "Na3DyCl6", "space_group": "P2_1/c", "property": "point defect", "of": {"defect": "S on Cl's site", "site": ["Cl", "4e", 0.1114, 0.1802, 0.4313]}, "method": {"name": "r²SCAN+rVV10 supercell at one k-point, searched from several starting structures in PBEsol, corrected for its size, and set against HSE06's band edges", "program": "VASP 6.6.1, with our DFT code for the band edges and the permittivity, and pydefect 0.10.1 for the correction", "known_error": "Twenty-four acceptors' levels were 0.26 eV from measured ones on average, and mostly too deep; formation energies were 0.5 eV off for Schottky and Frenkel pairs, nearly all in halides, and a like calculation of neutral oxygen vacancies was 0.8 eV off."}, "notes": ["Charges from +3 to −1 were calculated, in a supercell of 60 atoms whose images lie 9.9 Å apart. There, at one mean-value k-point, away from Γ, VASP relaxed 20 defect structures with PBEsol, and then, with r²SCAN+rVV10, the best at each charge that the defect held. A relaxation stops, often at its first step in the second functional, once it is predicted to gain under 4 meV more in the first or 8 meV in the second, and that gain is counted. One that runs out of steps may have up to 50 meV left. The size correction (after Kumagai and Oba) uses a static permittivity taken as 7 to 40 by axis. In our DFT code's perturbation theory with r²SCAN a polar vibration is too near zero in frequency to fix the permittivity, and that vibration is taken as real and very soft. Of three sites it is on the one that is lowest at a charge of −1, by 0.06 and 0.13 eV in PBEsol. Its other charges were started only there, and on another site its levels may differ.", "Only the nearest neighbours are listed, so longer bonds may be left out.", "The remaining notes are on the crystal's structure and ground state.", "Dy is calculated as trivalent, with its 4f electrons held in the core, so their moment and levels are left out. Its PAW file is pslibrary's, regenerated with an added f projector that was set by agreement with VASP.", "The gap in r²SCAN+rVV10 is usually too narrow, but the 4f levels that are left out, above all Pr's and Tb's, can really lie inside a wide gap, and make the real one narrower still."], "caution": "Some of these results are doubtful; see the notes after them.", "values": {"stable_charges": null, "transition_levels": null, "formation_energy_with_fermi_level_at_valence_band_top_eV": null, "formation_energy_with_fermi_level_in_mid_gap_eV": null}, "structure": {"cell": {"a": 6.7, "b": 7.226, "c": 11.932, "beta": 122.89}, "sites": [["Na", "2a", 0, 0, 0], ["Na", "4e", 0.2077, 0.0882, 0.7418], ["Dy", "2d", 0.5, 0, 0.5], ["Cl", "4e", 0.1114, 0.1802, 0.4313], ["Cl", "4e", 0.2518, 0.6917, 0.4205], ["Cl", "4e", 0.4052, 0.0625, 0.2576]], "relaxed_in": "r²SCAN+rVV10", "starting_structure": "a measured one from the Crystallography Open Database"}, "ground_state": {"method": "r²SCAN+rVV10", "program": "our DFT code", "energy_above_hull_meV_per_atom": 7, "magnetic_order_without_4f_moments": "none"}, "notes_on_the_results": {"notes": ["The band edges are HSE06's, by our DFT code, 6.8 eV apart. Aligned by the mean electrostatic potential, HSE06's valence-band top lies 0.55 eV below r²SCAN+rVV10's, and its conduction-band bottom 0.29 eV above r²SCAN+rVV10's, whose gap is 5.92 eV with the supercell's settings. The 4f electrons of Dy are held in the core, so any band edge, level or trapping that they would bring is left out. Unless it is said below, a deep level stays put while those edges move, so its depth changes by that edge's shift.", "The defect's levels aren't settled, since at a charge of +3 the whole cell rearranged. Started from the same rearrangement, the perfect supercell gains nothing that matters in PBEsol, so the rearrangement is the defect's own, and reaches too far for this cell.", "The study goes on without counting those runs of the defect, so none of the numbers below is settled. As the Fermi level rises through the gap, the defect's charge goes from +3 to +2, then +1, then 0, then −1. (+3/+2) lies 0.90 eV above the valence-band top and 5.87 eV below the conduction-band bottom. (+2/+1) lies 0.90 eV above the valence-band top and 5.86 eV below the conduction-band bottom. (+1/0) lies 2.22 eV above the valence-band top and 4.54 eV below the conduction-band bottom. (0/−1) lies 2.61 eV above the valence-band top and 4.16 eV below the conduction-band bottom. A missing state could only deepen the acceptor level.", "At a charge of −1, it has 1 Dy at 2.48 Å and 4 Na at 2.66 to 2.87 Å, where Cl had 1 Dy at 2.61 Å and 3 Na at 2.69 to 3.15 Å. At a charge of 0, with one unpaired electron and 80% of the atoms' spin on one S, it has 1 Dy at 2.68 Å, 3 Na at 2.73 to 3.02 Å and 1 Cl at 3.04 Å, where Cl had 1 Dy at 2.61 Å and 3 Na at 2.69 to 3.15 Å. At a charge of +1, it has 1 Cl at 2.08 Å, 1 Dy at 2.81 Å and 1 Na at 2.82 Å, where Cl had 1 Dy at 2.61 Å and 3 Na at 2.69 to 3.15 Å (of which 2 Na are now 2.96 to 4.30 Å away), and lies 0.8 Å off the site, and one Cl atom has moved 1.0 Å towards the defect's site. At a charge of +2, with one unpaired electron and 91% of the atoms' spin on one S and one Cl, it has 1 Cl at 2.03 Å and 1 Na at 2.84 Å, where Cl had 1 Dy at 2.61 Å and 3 Na at 2.69 to 3.15 Å (of which 2 Na are now 3.81 to 4.60 Å away and 1 Dy is now 2.95 Å away), and lies 1.4 Å off the site, and 2 Na atoms have moved 0.8 to 1.0 Å away from the defect's site. At a charge of +3, it has 3 Cl at 2.04 to 2.46 Å, where Cl had 1 Dy at 2.61 Å and 3 Na at 2.69 to 3.15 Å (of which 3 Na are now 3.15 to 5.17 Å away and 1 Dy is now 3.62 Å away), and lies 1.6 Å off the site, and one Cl atom has moved 1.2 Å towards the defect's site.", "Formation energy, not settled: 0.92 eV with the Fermi level in mid-gap (−2.33 eV at the valence-band top and −2.47 eV at the conduction-band bottom), under the conditions of growth that favour the defect most, with chemical potentials, counted from the elements at 0 K, of 0.00 eV for S and −1.57 eV for Cl, in equilibrium with elemental S, solid DyCl₃ from the Materials Project and solid Dy₆S₁₁ (structure by analogy). Where the energy is below zero, the defect would form until it had moved the Fermi level. The competing phases have Dy only as trivalent, so a real phase with another valence could raise the defect's least cost. These energies put the crystal 7 meV per atom above its competing phases of other formulas, which is within the functional's error, so it is taken as level with them, which narrows the chemical potentials' range or fixes them.", "At a charge of 0 the defect can capture an electron from the conduction-band bottom, which frees 4.16 eV. Its luminescence isn't settled, since its levels aren't, so these numbers are only for information. The atoms then move, by 6.7 amu^½ Å in mass-weighted distance, and give 1.44 eV to phonons, so the emission peaks at 2.72 eV. Of that relaxation, 0.47 eV is the correction for the cell's size, mostly for the ions' polarisation beyond it. The motion and its forces are only those within the cell. By the forces that set off that motion, the phonons' mean energy is 25 meV, and so the Huang–Rhys factor is 57. That makes the band 0.45 eV wide at half its height in the cold, and 0.67 eV at 300 K. The two states' parabolas cross 1.3 eV up, which is the classical barrier to capture without light. Any error in HSE06's gap passes into these energies.", "At a charge of +3 at least one starting structure didn't settle, or rearranged the whole cell, and is left out.", "These further numbers aren't settled. Another state at a charge of +3 isn't counted, since the whole cell rearranged. If it is counted, then by r²SCAN+rVV10's own states, at +3, +2, +1, 0 and −1, (+3/+1) lies 1.01 eV above the valence-band top."]}, "run_times": {"this_property": ["Our DFT code, r²SCAN single point (20 atoms, 24 k-points): 13 s on 4 vCPUs (Intel Xeon).", "Our DFT code, r²SCAN single point (20 atoms, 90 k-points): 13 s on 16 vCPUs (Intel Xeon).", "Our DFT code, r²SCAN single point with band energies, 2 runs (20 atoms, 24 k-points): 7 s (bands at 51 k-points) and 10 s (bands at 24 k-points) on 16 vCPUs.", "Our DFT code, r²SCAN single point with band energies (20 atoms, 40 k-points, bands at 4 k-points): 23 s on 4 vCPUs (Intel Xeon).", "Our DFT code, HSE06 single point with band energies (20 atoms, 12 k-points, bands at 3 k-points): 85 s on 16 vCPUs (Intel Xeon).", "Our DFT code, r²SCAN DFPT Γ-point phonons, permittivity and Born charges with their ground state (20 atoms, 24 k-points, 96-point k-mesh for the field's response in a reduced basis): 10 min on 16 vCPUs (Intel Xeon).", "pydefect, finite-size charge corrections, 24 runs: 2 to 4 s each on 4 vCPUs (AMD EPYC), summing to 61 s.", "Its runs, timed or not, include those on the perfect crystal, and any on an element, but not those behind its hull of competing phases."]}}